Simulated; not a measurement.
{"formula": "Ba4N2IBr", "space_group": "R-3m", "property": "orbital make-up of the electronic states", "method": {"name": "r²SCAN+rVV10, with Löwdin's projections of the states", "program": "our DFT code", "known_error": "In our tests on 61 crystals, our DFT code and VASP agreed within 0.05 eV on a centre and 1 point on a share nine times in ten, but another choice of orbitals often changes a share by 10 to 60% of itself, and typically moves a centre by 0.1 eV, or by 0.3 for an early metal's d and 0.7 for a metal's p."}, "notes": ["Our DFT code projects the states on free atoms' orbitals, made orthogonal by Löwdin's method, and our own script averages over energy, so counts and shares are approximate.", "A shell's centre is the mean energy of the middle 80% of its filled states, over all its element's atoms, and its marks are the means around their 10% and 90% points. Its count includes its share of the bonds, so a formally empty shell has one too.", "What a shell has below the lowest energy that is counted, as in the 2s bands of N, O and F, is left out, so its count can be short.", "Energies are from the valence-band top, and states are counted down to −12 eV, or −17 for Ba 5p. A shell may have gaps between its marks, so its centre is a mean and needn't be a level. Weight in a distant band can pull a mark far out, and the centre too.", "The shares of the highest filled and the lowest empty state are means over any states that are degenerate with them. Those within 0.3 eV can differ, since a flatter band nearby can outweigh that state.", "The rest of the states lies in shells that aren't named, such as most elements' outer s, or in no orbital, as between the atoms. Most metals' empty p shells aren't projected on, so their neighbours' counts and shares take in part of that weight.", "The empty d shell of Ba is projected on for the shares, and not for the counts.", "The d shell of Ba is wide enough to take in part of the neighbours' states, so its weight in the filled states can be too high.", "These states are calculated without spin–orbit coupling, which would split Ba 5p, Br 4p and I 5p.", "The remaining notes are on the crystal's structure and ground state.", "The gap in r²SCAN+rVV10 is typically 20 to 30% too narrow, by our tests."], "values": {"filled_shells": {"Ba 5p": {"electrons_per_atom": 6.0, "centre_eV": -12.67, "lower_mark_eV": -13.7, "upper_mark_eV": -11.7}, "N 2p": {"electrons_per_atom": 4.8, "centre_eV": -0.51, "lower_mark_eV": -0.9, "upper_mark_eV": -0.2}, "I 5p": {"electrons_per_atom": 5.7, "centre_eV": -3.35, "lower_mark_eV": -4.1, "upper_mark_eV": -2.3}, "Br 4p": {"electrons_per_atom": 5.7, "centre_eV": -4.22, "lower_mark_eV": -4.7, "upper_mark_eV": -3.6}}, "shares_within_0.3_eV_of_the_valence_band_top_percent": {"N 2p": 73, "Ba 5d": 17, "I 5p": 1, "Br 4p": 1, "the rest": 8}, "shares_within_0.3_eV_of_the_conduction_band_bottom_percent": {"Ba 5d": 94, "N 2p": 1, "the rest": 4}, "shares_of_the_highest_filled_state_percent": {"N 2p": 77, "Ba 5d": 11, "I 5p": 2, "Br 4p": 1, "the rest": 9}, "shares_of_the_lowest_empty_state_percent": {"Ba 5d": 95, "the rest": 5}}, "structure": {"cell": {"a": 4.144, "c": 48.453}, "sites": [["Ba", "6c", 0, 0, 0.1159], ["Ba", "6c", 0, 0, 0.3893], ["N", "6c", 0, 0, 0.2473], ["I", "3a", 0, 0, 0], ["Br", "3b", 0, 0, 0.5]], "relaxed_in": "r²SCAN+rVV10", "starting_structure": "a calculated one, made by putting other elements into a structure from the Materials Project or the Crystallography Open Database and relaxing it with the learned potential PET-OMat"}, "ground_state": {"method": "r²SCAN+rVV10", "program": "our DFT code", "energy_above_hull_meV_per_atom": 1, "magnetic_order": "none"}, "notes_on_the_results": {"notes": ["The highest energy at which Ba 5p holds most of the states is −12.06 eV, and the next band begins 1.30 eV above that."]}, "run_times": {"this_property": ["Our DFT code, r²SCAN+rVV10 single point with density of states, 2 runs (8 atoms, 7×7×7 k-mesh, 16×16×16 k-mesh for the density of states): 39 to 43 s each on 16 vCPUs (Intel Xeon).", "Of these, the runs added for the analysis of the shells (methods run: r²SCAN+rVV10) used 10 vCPU-minutes.", "Of these, the runs added for the analysis of the band edges (methods run: r²SCAN+rVV10) used 11 vCPU-minutes.", "A calculation may also rest on runs that weren't added for it."]}}